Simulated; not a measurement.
{"formula": "RbLiCu2(SO4)2(OH)·H2O", "space_group": "Cm", "property": "relaxed structure and formation energy", "method": {"name": "r²SCAN+U (U = 3 eV on Cu)", "program": "dft", "known_error": "On oxides, oxysalts and halides of mono- and divalent Cu in our tests, each left out of the fit of its elements' energies, it missed measured formation enthalpies by 0.02 eV per atom on average. Its competing phases and elements may have used any of our builds. Put on one zero, their energies agreed within 0.13 meV per atom in nine of ten, but about one magnetic run in fifty ended in another state."}, "notes": ["A learned potential took the relaxation's first steps, and DFT finished it. No distortion of lower symmetry was looked for, except any that an order of spins or orbitals brings, so the crystal may be unstable against one.", "The hull is built from a list of measured and predicted phases of these elements, in the same method. Most of those were relaxed by a learned potential and then loosely by DFT, which in a few left the potential's cell as it was.", "The energies of the metals with a U, and of O₂, F₂ and Cl₂, each have a shift that is fitted to measured formation enthalpies.", "A label such as H1 counts that element's sites, in the structure's order.", "In our tests on ten oxides and oxychlorides of divalent Cu, the gap in r²SCAN with a U missed measured ones by 0.4 eV on average, and was from 1.0 too narrow to 0.4 too wide.", "r²SCAN+U can choose the wrong magnetic order, or give one to a crystal that really has none."], "caution": "Some of these results are doubtful; see the notes after them.", "structure": {"cell": {"a": 9.685, "b": 6.278, "c": 7.67, "beta": 106.17}, "sites": [["Rb", "2a", -0.0053, 0, -0.0047], ["Li", "2a", 0.3295, 0, 0.7741], ["Cu", "4b", 0.1837, 0.255, 0.451], ["H", "2a", 0.0762, 0, 0.6268], ["H", "2a", 0.7096, 0, 0.1797], ["H", "2a", 0.8561, 0, 0.3286], ["S", "2a", 0.3804, 0, 0.2099], ["S", "2a", 0.5859, 0, 0.7668], ["O", "2a", 0.1588, 0, 0.5802], ["O", "2a", 0.2622, 0, 0.3027], ["O", "2a", 0.3143, 0, 0.0121], ["O", "2a", 0.68, 0, 0.6386], ["O", "2a", 0.6819, 0, 0.953], ["O", "2a", 0.7532, 0, 0.3134], ["O", "4b", -0.0086, 0.3105, 0.7323], ["O", "4b", 0.4683, 0.1943, 0.2646]], "relaxed_in": "r²SCAN+U (U = 3 eV on Cu)", "before_relaxation": {"source": "a calculated one from the Alexandria database", "space_group": "Cm", "cell": {"a": 9.966, "b": 6.362, "c": 7.71, "beta": 105.18}, "sites": [["Rb", "2a", 0, 0, 0], ["Li", "2a", 0.337, 0, 0.7731], ["Cu", "4b", 0.1831, 0.2531, 0.447], ["H", "2a", 0.0856, 0, 0.632], ["H", "2a", 0.7082, 0, 0.1693], ["H", "2a", 0.8479, 0, 0.3223], ["S", "2a", 0.3803, 0, 0.2097], ["S", "2a", 0.5924, 0, 0.769], ["O", "2a", 0.1657, 0, 0.5816], ["O", "2a", 0.2624, 0, 0.3028], ["O", "2a", 0.3172, 0, 0.013], ["O", "2a", 0.6766, 0, 0.6288], ["O", "2a", 0.6932, 0, 0.9486], ["O", "2a", 0.7467, 0, 0.3045], ["O", "4b", 0.0009, 0.3115, 0.7425], ["O", "4b", 0.465, 0.1934, 0.2649]]}}, "values": {"formation_energy_eV_per_atom": -1.47, "energy_above_hull_meV_per_atom": 57, "band_gap_eV": 0.28, "gap_is_direct": false, "least_direct_gap_eV": 0.34, "density_g_per_cm3": 3.31, "volume_Å3_per_atom": 11.79, "magnetic_order": "ferromagnetic", "kind_of_order_is_decided_in_this_method": false, "net_moment_μB_per_formula_unit": 1.0, "dimensions_of_bonding": 3, "is_polar": true, "nearest_neighbours_Å": {"H–O": 0.96, "S–O": 1.47, "Li–O": 1.87, "Cu–O": 1.93, "Rb–O": 2.8}, "neighbours": {"Rb": "8 O (7 at 2.80 to 3.06 and 1 at 3.48 Å) [4 more O at 3.61 to 3.68 Å]", "Li": "4 O (1 at 1.87, 1 at 1.89 and 2 at 2.06 Å) [LiO₄, with angles of 70, 114, 115 and 119°]", "Cu": "5 O at 1.93 to 2.22 Å [distorted CuO₅ square pyramid]", "H1 and H3": "1 O at 0.96 to 0.97 Å, facing 2 O at 2.32 to 2.35 Å (O–H···O 120 to 122°)", "H2": "1 O at 0.99 Å, facing 1 O at 1.68 Å (O–H···O 165°)", "S1 and S2": "4 O at 1.47 to 1.51 Å", "O1": "1 H at 0.96 Å, 1 Li at 1.89 Å and 2 Cu at 1.93 Å", "O2": "1 S at 1.51 Å, 2 Cu at 2.22 Å and 1 Rb at 2.98 Å", "O3 and O7": "1 S at 1.47 to 1.48 Å, 1 Li at 1.87 to 2.06 Å and 1 Rb at 2.80 to 3.06 Å", "O4": "1 S at 1.51 Å, 2 Cu at 2.11 Å and 1 Rb at 3.48 Å", "O5": "1 S at 1.47 Å and 1 Rb at 2.96 Å", "O6": "2 H at 0.97 and 0.99 Å (105° apart) and 2 Cu at 2.08 Å (Cu–O–Cu 95°)", "O8": "1 S at 1.48 Å, 1 Cu at 2.20 Å (S–O–Cu 132°) and 1 Rb at 2.88 Å"}, "shortest_distances_of_other_pairs_Å": {"Li–Cu": 2.96, "Cu–Cu": 3.08, "Rb–S": 3.64, "Rb–Li": 3.71, "Rb–Cu": 3.82}, "lowest_mixture_of_other_formulas": [{"formula": "RbCu2(SO4)2(OH)·H2O", "space_group": "Cm", "share_of_atoms": 0.568, "formation_energy_eV_per_atom": -1.427, "structure_is_from": "the Materials Project"}, {"formula": "Rb2Cu(SO4)2·6H2O", "space_group": "P2_1/c", "share_of_atoms": 0.163, "formation_energy_eV_per_atom": -1.391, "structure_is_from": "the Materials Project"}, {"formula": "Li2SO4", "space_group": "P2_1/c", "share_of_atoms": 0.147, "formation_energy_eV_per_atom": -2.128, "structure_is_from": "the Materials Project"}, {"formula": "RbLiSO4", "space_group": "P2_1/c", "share_of_atoms": 0.074, "formation_energy_eV_per_atom": -2.135, "structure_is_from": "the Materials Project"}, {"formula": "Cu2O", "space_group": "Pn-3m", "share_of_atoms": 0.032, "formation_energy_eV_per_atom": -0.575, "structure_is_from": "the Materials Project"}, {"formula": "Cu", "share_of_atoms": 0.016}], "energy_above_that_mixture_meV_per_atom": 57}, "notes_on_the_results": {"notes": ["The lowest orders that were compared lie within 1 meV per magnetic atom of each other, so in this method the crystal would order only below about 10 K, if at all, unless other pairs of spins couple more strongly.", "Through its 4 O, Li shares an edge with 1 S, and corners with 2 Cu and 1 S. Through its 5 O, Cu shares edges with 2 Cu, and corners with 1 Li and 3 S. Through its 4 O, S1 shares corners with 1 Li and 4 Cu. Through its 4 O, S2 shares an edge with 1 Li, and corners with 2 Cu. That count leaves out Rb.", "The formation energy is relative to bcc Rb, bcc Li, Cu's fitted energy, H₂ molecules, orthorhombic S₈ and O₂'s fitted energy.", "Another structure of this formula, one from the Materials Project in space group P1, lies 18 meV per atom below the crystal. That structure has a formation energy of −1.487 eV per atom and 11.7 Å³ per atom, and is listed with 19 atoms in its primitive cell. On its own mesh of k-points, that structure's gap is 0.8 eV in r²SCAN+U (a full calculation may find another magnetic order, and a gap that differs by about 1 eV).", "The lowest calculated mixture of competing phases rests on the fitted energy of Cu, with which that metal's compounds are usually off by 0.1 eV for each of its atoms, and seldom by over 0.3. Alloys and other metal-rich compounds of Cu are left out in r²SCAN+U, and one of them might lower the mixture.", "The magnetic order is undecided, since the lowest states are too close to rank with confidence.", "Occupations of the d shells' natural orbitals, out of 1 for each spin, with U = 3 eV on Cu: Cu, majority 1.00 × 3, 0.99 × 2 and minority 1.00 × 3, 0.99, 0.63.", "The electrons with a U may settle in several states, and this is the lowest that a search found in this cell.", "The band gap is indirect, from the zone-boundary point k = (1, 0, 0) to a point near k = (0.03, 0.44, −0.49). Both edges of the gap belong to the minority spin. The least direct gap within one spin lies at a point near k = (0.01, 0.45, −0.48). Here k is in the reciprocal axes of the conventional cell."]}, "run_times": {"relaxation_and_ground_state": ["The learned potential PET-MAD, first guess at the structure, which DFT may not use (19 atoms): 17 s on 4 vCPUs (Intel Xeon).", "r²SCAN+U single point, 5 runs (19 atoms): from 26 s (72 k-points, light settings) to 77 s (24 k-points, spin-polarised, light settings) on 4 vCPUs (Intel Xeon), summing to 4.0 min.", "r²SCAN+U single point, 21 runs (spin-polarised): from 13 s (19 atoms, 72 k-points, light settings) to 2.9 min (76 atoms, 18 k-points, light settings) on 16 vCPUs (Intel Xeon), summing to 14 min.", "r²SCAN+U search for the lowest filling of the orbitals, 2 runs (19 atoms, 16 k-points, spin-polarised, light settings): 27 s to 1.9 min each on 4 vCPUs (Intel Xeon).", "r²SCAN+U relaxation (19 atoms, 84 k-points, spin-polarised, 8 steps): 39 s on 16 vCPUs (Intel Xeon).", "r²SCAN+U single point with band energies, 2 runs (19 atoms, 240 k-points, spin-polarised): 28 s (bands at 44 k-points) and 78 s (bands at 173 k-points) on 16 vCPUs (Intel Xeon).", "Together these used 4.9 vCPU-hours."]}}